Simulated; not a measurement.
{"formula": "TaCo9Al2", "space_group": "P4/mmm", "property": "plasma frequency and Fermi velocity", "method": {"name": "r²SCAN", "program": "The DFT code and BoltzTraP2 26.3.1", "known_error": "In our tests on 28 metals, its plasma frequencies missed the measured ones by 13% in the median and were mostly too high, most of all in the magnets Fe and FeSn, at 1.7 and 2.6 times the measured."}, "notes": ["BoltzTraP2 interpolated the bands from 360 irreducible k-points. The sums over the Fermi surface are at 300 K, without spin–orbit coupling. The plasma frequency is Drude's, unscreened. All electrons are taken to have one mean free path λ, which isn't calculated. Correlations that make electrons heavier are left out.", "These are the figures of the magnetic order that is given, and can change much with that order.", "The remaining notes are on the crystal's structure and ground state.", "r²SCAN puts the magnetic metals Cr, Fe and Co too low in energy beside many of their compounds, so one that has been made can seem unstable, most of all where that element is among its competing phases.", "r²SCAN can give a metal moments that are too large, or that the real one lacks, and can choose the wrong order."], "caution": "The crystal's structure or ground state is in some doubt; see the notes after the results.", "structure": {"cell": {"a": 3.998, "c": 8.813}, "sites": [["Ta", "1a", 0, 0, 0], ["Co", "1c", 0.5, 0.5, 0], ["Co", "2e", 0, 0.5, 0.5], ["Co", "2h", 0.5, 0.5, 0.3385], ["Co", "4i", 0, 0.5, 0.1776], ["Al", "2g", 0, 0, 0.34]], "relaxed_in": "r²SCAN", "starting_structure": "a guess, made by putting other elements into another crystal's structure, and relaxing or resizing it with learned potentials"}, "values": {"plasma_frequency_eV": 4.11, "rms_fermi_velocity_1e5_m_per_s": 3.61, "resistivity_times_mean_free_path_1e-16_ohm_m2": 11.7, "lowest_plasma_frequency_eV": 2.35, "highest_plasma_frequency_eV": 4.75, "resistivity_times_mean_free_path_along_best_axis_1e-16_ohm_m2": 9.17, "resistivity_times_mean_free_path_along_worst_axis_1e-16_ohm_m2": 25.6, "spin_polarisation_of_current_percent": 45}, "ground_state": {"method": "r²SCAN", "program": "dft", "energy_above_hull_meV_per_atom": 84, "magnetic_order": "ferromagnetic"}, "notes_on_the_results": {"notes": ["The plasma frequency is 4.75 eV in the ab plane and 2.35 along c, with a root mean square of 4.11.", "The resistivity times λ is 9.17 × 10⁻¹⁶ Ω m² in the ab plane and 25.6 along c, with a harmonic mean of 11.7.", "The mean plasma frequency is 3.49 eV for the majority spin and 2.16 eV for the minority spin, which add in squares. In these sums the two spins have 0.23 and 0.35 states per eV and atom, with root-mean-square velocities of 4.91 and 2.43 × 10⁵ m/s. With one relaxation time, the current's spin polarisation is 45%, in favour of the majority spin.", "The remaining notes are on the crystal's structure and ground state.", "The crystal's relaxation moved far from the starting structure."]}, "run_times": {"this_property": ["r²SCAN single point with band energies, 5 runs (12 atoms, 726 k-points, spin-polarised): from 11 s (bands at 65 k-points) to 62 s (bands at 360 k-points) on 16 vCPUs, summing to 2.4 min.", "BoltzTraP2, band interpolation and Boltzmann transport, 3 runs (12 atoms, 19 bands): from 8 s (65 irreducible k-points) to 11 s (360 irreducible k-points) on 4 vCPUs (Intel Xeon), summing to 27 s.", "Together these used 40 vCPU-minutes."]}}